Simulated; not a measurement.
{"formula": "La6Ru2Rh", "space_group": "C2/m", "property": "electric field gradients and quadrupole couplings", "method": {"name": "r²SCAN", "program": "dft", "known_error": "These runs use the DFT code's usual PAW data, as the ground state did."}, "notes": ["The gradients are for atoms at rest. Vzz is the tensor's principal value of largest size. A coupling is the size of eQVzz/h, for the isotope's tabulated quadrupole moment Q (Stone, IAEA, INDC(NDS)-0833, 2021). A site's number counts its element's sites in the structure's order.", "The gradients are those of the magnetic state, whose order, uneven filling of the orbitals or slight distortion can give a site a gradient or an asymmetry that the structure's symmetry forbids. Where it makes a site's atoms differ, the largest is given. An NQR line leaves out the hyperfine field of that order, which would split it."], "caution": "Some of these results are doubtful; see the notes after them.", "values": {"sites": {"La1": {"Vzz_1e21_V_per_m2": 6.19, "asymmetry": 0.18, "Vzz_axis": "at 55° to its shortest bond (to Ru)", "isotope": "139La", "quadrupole_coupling_size_MHz": 30.8, "highest_NQR_line_MHz": 6.58}, "La2": {"Vzz_1e21_V_per_m2": 6.79, "asymmetry": 0.27, "Vzz_axis": "at 58° to its shortest bond (to Ru)", "isotope": "139La", "quadrupole_coupling_size_MHz": 33.8, "highest_NQR_line_MHz": 7.19}, "La3": {"Vzz_1e21_V_per_m2": 7.21, "asymmetry": 0.38, "Vzz_axis": "at 37° to its shortest bond (to Ru)", "isotope": "139La", "quadrupole_coupling_size_MHz": 35.9, "highest_NQR_line_MHz": 7.58}, "Ru": {"Vzz_1e21_V_per_m2": -5.55, "asymmetry": 0.1, "isotope": "101Ru", "quadrupole_coupling_size_MHz": 61.7, "highest_NQR_line_MHz": 18.5}, "Rh": {"Vzz_1e21_V_per_m2": -6.52, "asymmetry": 0.12}}}, "structure": {"cell": {"a": 12.2, "b": 4.266, "c": 11.468, "beta": 109.49}, "sites": [["La", "4i", 0.006, 0, 0.2535], ["La", "4i", 0.3297, 0, 0.4166], ["La", "4i", 0.334, 0, 0.9111], ["Ru", "4i", 0.3312, 0, 0.6716], ["Rh", "2a", 0, 0, 0]], "relaxed_in": "r²SCAN", "starting_structure": "a calculated one from the Alexandria database"}, "ground_state": {"method": "r²SCAN", "program": "dft", "energy_above_hull_meV_per_atom": 32, "magnetic_order": "ferromagnetic", "kind_of_order_is_decided_in_this_method": false}, "notes_on_the_results": {"notes": ["At Ru and Rh, a coarser mesh of k-points may change the gradient by up to a quarter, or by 0.04 × 10²¹ V/m² where it is small.", "The remaining notes are on the crystal's structure and ground state.", "The magnetic order is undecided, since the lowest states are too close to rank with confidence. DFT often gives a metal weak moments that the real one lacks, so this one's may not be real."]}, "run_times": {"this_property": ["r²SCAN single point with electric field gradients (9 atoms, 1,440 k-points, spin-polarised): 5.6 min on 16 vCPUs (Intel Xeon).", "r²SCAN single point with electric field gradients on a coarser k-mesh as a check (9 atoms, 675 k-points, spin-polarised): 7.0 min on 16 vCPUs (Intel Xeon).", "Together these used 3.4 vCPU-hours."]}}